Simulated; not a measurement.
{"formula": "Fe2MnAl", "space_group": "P4mm", "property": "Bader charges", "method": {"name": "r²SCAN, with Bader's analysis of the density", "program": "our DFT code", "known_error": "In our tests on over 100 crystals, our DFT code's and VASP's mean charges of an element differed by 0.01 e in the median, and by about 0.3 e at most, in perchlorates, where our DFT code's match a calculation with all the electrons."}, "notes": ["Sites are numbered by element in the order of the structure's list, and are given only where an element's atoms differ by 0.05 e or more.", "A Bader charge is not an oxidation state: in a salt it's usually smaller, and in an alloy it also counts how the atoms share the space.", "Our own script averages the atoms' charges, and gives any maximum of the density on a bond between two like atoms of a non-metal or metalloid to those atoms.", "Electrons between the atoms, as in an electride, count as an atom's unless the density has a maximum there.", "The remaining notes are on the crystal's structure and ground state.", "r²SCAN puts the magnetic metals Cr, Fe and Co too low in energy beside many of their compounds, so one that has been made can seem unstable, most of all where that element is among its competing phases.", "r²SCAN can give a metal moments that are too large, or that the real one lacks, and can choose the wrong order."], "caution": "The crystal's structure or ground state is in some doubt; see the notes after the results.", "values": {"mean_charges_e": {"Fe": -0.4, "Mn": -0.11, "Al": 0.91}, "charges_of_unlike_sites_e": {"Fe1": -0.64, "Fe2": -0.16}, "mean_basin_volumes_Å3": {"Fe": 13.6, "Mn": 13.9, "Al": 10.1}}, "structure": {"cell": {"a": 2.992, "c": 5.7}, "sites": [["Fe", "1a", 0, 0, 0], ["Fe", "1b", 0.5, 0.5, 0.2207], ["Mn", "1a", 0, 0, 0.4742], ["Al", "1b", 0.5, 0.5, 0.7486]], "relaxed_in": "r²SCAN", "starting_structure": "a calculated one from the Alexandria database"}, "ground_state": {"method": "r²SCAN", "program": "our DFT code", "energy_above_hull_meV_per_atom": 51, "magnetic_order": "ferromagnetic"}, "notes_on_the_results": {"notes": ["The remaining notes are on the crystal's structure and ground state.", "Another structure of this formula, one from the Materials Project in space group F-43m, lies 37 meV per atom below the crystal."]}, "run_times": {"this_property": ["Our DFT code, r²SCAN single point with Bader charges (4 atoms, 3,872 k-points, spin-polarised): 3.0 min on 4 vCPUs (Intel Xeon)."]}}